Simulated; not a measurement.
{"film": "amorphous In–Ga–Zn oxide (In:Ga:Zn = 10:1:1)", "defect": "none", "method": "Plane-wave PAW DFT in VASP 6.6.1, with the potentials In_d, Ga_d_GW, Zn, O and H, at 450 eV, in a periodic amorphous cell of about 72 metal atoms, made self-consistent at the one k-point (¼, ¼, ¼). Each run begins with a rough one in PBEsol, which in a charged cell gives a BRMIX warning, as it starts from neutral atoms. Every run is a single point at a structure that r²SCAN relaxed in our DFT code, in a cell that a learned potential had quenched. The O K edge is the absorption of X-rays by one O's 1s electron, in the dipole approximation, as the mean of three polarisations. The cell is made self-consistent, without spin, with a whole 1s electron or half of one taken from that O and from the cell, in the meta-GGA r²SCAN or LAK. With that density held, the empty levels are found at four special k-points. A line's energy is its level, plus the cost in total energy of the whole hole in the same functional, plus one constant for each method, which puts crystalline ZnO's highest peak at 537.6 eV, the median of seven published spectra, which span 1.1 eV. Lines are Gaussians, 1 eV wide at half height, and there are no vibrations or excitations of a second electron. Everything is for 528 to 548 eV. The edge is where the cross-section first reaches 0.25 Mb, the mean energy is weighted by it, and a peak is a maximum that stands out by 3% of the highest. An initial-state shift is the depth of r²SCAN's 1s level with no hole, less the mean in the perfect cell. The O were drawn at random. In, Ga and Zn count as bonded to O within 2.65, 2.35 and 2.5 Å, and to H within 2.45, 2.2 and 2.25, and H to O within 1.3.", "film's_making": "The film is modelled by 7 cubic, periodic and stoichiometric cells of 177 atoms, with no surface and no hydrogen of their own. A learned potential cooled each from a melt, at 30 K/ps from 1,900 to 700 K, at no pressure. Most compositions were cooled more slowly, but those like this one then tend to crystallise. 1 more of this film's cells was dropped for beginning to crystallise. r²SCAN relaxed the cells to zero pressure, though a cube keeps a shear stress of about 1 GPa, and aged them: it put a vacancy (neutral, and +2) or a proton at each O, or a hydride beside each metal atom, relaxed, undid that and relaxed again, and kept any form that was over 0.04 eV lower with no O–O or metal–metal bond. A wider search can still find lower ones. A sputtered or ALD film isn't made so, and its structure may differ.", "known_errors": "At three sites in r²SCAN with a whole hole, a 3×3×3 mesh in place of the four k-points changed the cross-section by 1% on average, and moved the edge and peaks by at most 0.1 eV, though a faint peak can come or go. No larger cell was tried, and no second code has repeated a spectrum.", "lab_check": "Six measured peaks of crystalline β-Ga₂O₃, In₂O₃ and Mg(OH)₂ were compared with our nearest ones. On the scale that we had fixed beforehand, from the highest peaks of ZnO and MgO, r²SCAN's with a whole hole were 1.0 eV off on average, or 30% of the peaks' spacing, which misses our bar of 15%. That matched different peaks of MgO, so after seeing the spectra we set the scale here on ZnO alone. On it the miss is 0.5 eV (15%) with a whole hole in either functional, which is no fresh test. Half a hole does as well on the oxides, but gives no separate first peak in the hydroxide. The heights weren't checked, and we found no measured spectrum of a film like these or of a defect.", "series": "O K edges: perfect cells of amorphous In–Ga–Zn oxide (In:Ga:Zn = 10:1:1)", "cell": {"name": "cell 1", "atoms": "In60 Ga6 Zn6 O105", "side_Å": 13.34, "film's_density_g/cm³": 6.57}, "atoms": [{"O": "atom 105", "neighbours_(and_how_many_O_each_metal_has)": "Ga at 1.86 Å (4 O), In at 2.15 Å (6 O), In at 2.20 Å (6 O), In at 2.32 Å (7 O)", "initial-state_shift_in_r²SCAN_eV": -0.31, "cross-section_in_Mb_at_every_0.5_eV_from_528_eV": {"r²SCAN, whole hole": "0.00 0.00 0.00 0.00 0.00 0.02 0.04 0.09 0.19 0.36 0.64 0.95 0.95 0.65 0.48 0.50 0.58 0.71 0.84 0.95 1.06 1.12 1.04 0.88 0.81 0.74 0.62 0.51 0.43 0.37 0.33 0.28 0.24 0.25 0.26 0.28 0.30 0.29 0.28 0.28 0.29"}, "peaks_in_eV_(and_Mb)": {"r²SCAN, whole hole": "533.7 (1.01), 538.5 (1.12)", "r²SCAN, half a hole": "533.7 (0.96), 538.5 (1.32)", "LAK, whole hole": "533.7 (0.98), 538.4 (1.07)"}, "edge_eV": {"r²SCAN, whole hole": 532.2, "r²SCAN, half a hole": 532.09, "LAK, whole hole": 532.21}, "mean_energy_eV": {"r²SCAN, whole hole": 538.6, "r²SCAN, half a hole": 538.96, "LAK, whole hole": 538.61}}, {"O": "atom 148", "neighbours_(and_how_many_O_each_metal_has)": "In at 2.08 Å (5 O), In at 2.20 Å (5 O), In at 2.27 Å (6 O)", "initial-state_shift_in_r²SCAN_eV": 0.01, "cross-section_in_Mb_at_every_0.5_eV_from_528_eV": {"r²SCAN, whole hole": "0.00 0.00 0.00 0.01 0.03 0.09 0.23 0.53 0.85 1.02 1.07 0.98 0.73 0.56 0.54 0.51 0.47 0.52 0.57 0.61 0.65 0.64 0.59 0.53 0.47 0.41 0.35 0.31 0.31 0.34 0.39 0.44 0.44 0.40 0.35 0.33 0.36 0.38 0.36 0.34 0.35"}, "peaks_in_eV_(and_Mb)": {"r²SCAN, whole hole": "533.0 (1.07), 538.1 (0.66), 543.6 (0.45), 546.5 (0.38)", "r²SCAN, half a hole": "533.0 (1.24), 538.3 (0.83), 543.6 (0.49), 546.2 (0.42)", "LAK, whole hole": "532.9 (1.05), 537.9 (0.62), 543.5 (0.44), 546.5 (0.37)"}, "edge_eV": {"r²SCAN, whole hole": 531.03, "r²SCAN, half a hole": 530.9, "LAK, whole hole": 530.97}, "mean_energy_eV": {"r²SCAN, whole hole": 538.04, "r²SCAN, half a hole": 538.03, "LAK, whole hole": 537.98}}, {"O": "atom 155", "neighbours_(and_how_many_O_each_metal_has)": "Ga at 1.87 Å (4 O), In at 2.11 Å (5 O), In at 2.22 Å (5 O)", "initial-state_shift_in_r²SCAN_eV": 0.5, "cross-section_in_Mb_at_every_0.5_eV_from_528_eV": {"r²SCAN, whole hole": "0.00 0.00 0.00 0.00 0.00 0.02 0.07 0.20 0.50 0.90 1.05 0.99 0.90 0.87 0.86 0.82 0.76 0.67 0.61 0.53 0.51 0.49 0.45 0.46 0.49 0.48 0.48 0.47 0.43 0.38 0.35 0.32 0.29 0.27 0.28 0.30 0.33 0.37 0.39 0.41 0.40"}, "peaks_in_eV_(and_Mb)": {"r²SCAN, whole hole": "532.9 (1.05), 540.1 (0.49)", "r²SCAN, half a hole": "533.2 (0.95), 535.3 (1.17), 541.0 (0.61)", "LAK, whole hole": "532.8 (1.05), 535.2 (0.86), 540.3 (0.47)"}, "edge_eV": {"r²SCAN, whole hole": 531.61, "r²SCAN, half a hole": 531.55, "LAK, whole hole": 531.53}, "mean_energy_eV": {"r²SCAN, whole hole": 538.14, "r²SCAN, half a hole": 538.31, "LAK, whole hole": 538.09}}, {"O": "atom 96", "neighbours_(and_how_many_O_each_metal_has)": "In at 2.11 Å (5 O), In at 2.19 Å (6 O), In at 2.24 Å (5 O), In at 2.33 Å (6 O)", "initial-state_shift_in_r²SCAN_eV": 0.12, "cross-section_in_Mb_at_every_0.5_eV_from_528_eV": {"r²SCAN, whole hole": "0.00 0.00 0.00 0.00 0.01 0.05 0.13 0.29 0.53 0.80 0.96 0.99 0.95 0.77 0.62 0.57 0.55 0.55 0.53 0.63 0.81 0.79 0.72 0.68 0.64 0.61 0.51 0.39 0.33 0.30 0.27 0.26 0.25 0.26 0.27 0.28 0.29 0.32 0.36 0.38 0.42"}, "peaks_in_eV_(and_Mb)": {"r²SCAN, whole hole": "533.6 (0.99), 538.2 (0.83)", "r²SCAN, half a hole": "533.7 (1.11), 538.0 (1.00)", "LAK, whole hole": "533.7 (0.95), 538.2 (0.79)"}, "edge_eV": {"r²SCAN, whole hole": 531.4, "r²SCAN, half a hole": 531.19, "LAK, whole hole": 531.36}, "mean_energy_eV": {"r²SCAN, whole hole": 538.12, "r²SCAN, half a hole": 538.22, "LAK, whole hole": 538.13}}, {"O": "atom 120", "neighbours_(and_how_many_O_each_metal_has)": "In at 2.08 Å (5 O), In at 2.19 Å (5 O), In at 2.21 Å (5 O), In at 2.27 Å (5 O)", "initial-state_shift_in_r²SCAN_eV": 0.21, "cross-section_in_Mb_at_every_0.5_eV_from_528_eV": {"r²SCAN, whole hole": "0.00 0.00 0.00 0.00 0.01 0.04 0.12 0.30 0.59 0.89 1.04 0.90 0.64 0.46 0.40 0.41 0.46 0.59 0.70 0.77 0.84 0.86 0.80 0.78 0.79 0.71 0.57 0.47 0.44 0.42 0.41 0.38 0.32 0.25 0.23 0.23 0.25 0.27 0.30 0.31 0.30"}, "peaks_in_eV_(and_Mb)": {"r²SCAN, whole hole": "533.0 (1.04), 538.3 (0.86)", "r²SCAN, half a hole": "533.0 (1.14), 539.6 (1.02)", "LAK, whole hole": "532.9 (0.95), 538.4 (0.79)"}, "edge_eV": {"r²SCAN, whole hole": 531.39, "r²SCAN, half a hole": 531.22, "LAK, whole hole": 531.31}, "mean_energy_eV": {"r²SCAN, whole hole": 538.29, "r²SCAN, half a hole": 538.43, "LAK, whole hole": 538.29}}, {"O": "atom 115", "neighbours_(and_how_many_O_each_metal_has)": "In at 2.06 Å (5 O), In at 2.09 Å (6 O), In at 2.10 Å (5 O)", "initial-state_shift_in_r²SCAN_eV": -0.02, "cross-section_in_Mb_at_every_0.5_eV_from_528_eV": {"r²SCAN, whole hole": "0.00 0.00 0.00 0.00 0.01 0.04 0.14 0.33 0.59 0.86 0.98 0.91 0.79 0.63 0.59 0.67 0.67 0.59 0.54 0.55 0.59 0.63 0.66 0.66 0.64 0.58 0.48 0.40 0.34 0.34 0.37 0.40 0.40 0.36 0.30 0.26 0.26 0.27 0.28 0.31 0.34"}, "peaks_in_eV_(and_Mb)": {"r²SCAN, whole hole": "533.0 (0.98), 535.7 (0.68), 539.2 (0.66), 543.7 (0.40)", "r²SCAN, half a hole": "533.4 (1.05), 535.5 (0.82), 539.7 (0.83), 543.6 (0.46)", "LAK, whole hole": "532.9 (0.94), 535.6 (0.66), 539.2 (0.62), 543.6 (0.40)"}, "edge_eV": {"r²SCAN, whole hole": 531.33, "r²SCAN, half a hole": 531.25, "LAK, whole hole": 531.26}, "mean_energy_eV": {"r²SCAN, whole hole": 538.14, "r²SCAN, half a hole": 538.28, "LAK, whole hole": 538.1}}, {"O": "atom 137", "neighbours_(and_how_many_O_each_metal_has)": "In at 2.07 Å (5 O), In at 2.14 Å (6 O), In at 2.15 Å (5 O), In at 2.19 Å (6 O)", "initial-state_shift_in_r²SCAN_eV": -0.18, "cross-section_in_Mb_at_every_0.5_eV_from_528_eV": {"r²SCAN, whole hole": "0.00 0.00 0.00 0.00 0.01 0.02 0.06 0.14 0.31 0.59 0.85 1.00 0.86 0.61 0.57 0.65 0.68 0.59 0.56 0.66 0.76 0.74 0.63 0.55 0.57 0.66 0.69 0.64 0.57 0.55 0.53 0.48 0.45 0.42 0.38 0.34 0.34 0.34 0.33 0.32 0.33"}, "peaks_in_eV_(and_Mb)": {"r²SCAN, whole hole": "533.5 (1.00), 535.8 (0.68), 538.1 (0.77), 540.9 (0.70)", "r²SCAN, half a hole": "533.6 (1.05), 535.6 (0.74), 537.9 (0.90), 540.6 (0.82)", "LAK, whole hole": "533.6 (0.95), 535.7 (0.67), 538.1 (0.72), 540.9 (0.66)"}, "edge_eV": {"r²SCAN, whole hole": 531.86, "r²SCAN, half a hole": 531.68, "LAK, whole hole": 531.83}, "mean_energy_eV": {"r²SCAN, whole hole": 538.85, "r²SCAN, half a hole": 539.04, "LAK, whole hole": 538.86}}, {"O": "atom 150", "neighbours_(and_how_many_O_each_metal_has)": "In at 2.12 Å (5 O), In at 2.14 Å (5 O), In at 2.20 Å (5 O), Zn at 2.32 Å (5 O)", "initial-state_shift_in_r²SCAN_eV": 0.31, "cross-section_in_Mb_at_every_0.5_eV_from_528_eV": {"r²SCAN, whole hole": "0.00 0.00 0.00 0.00 0.01 0.03 0.10 0.23 0.46 0.74 0.96 1.08 0.95 0.77 0.73 0.74 0.81 0.85 0.84 0.80 0.71 0.63 0.56 0.48 0.39 0.34 0.31 0.28 0.25 0.26 0.27 0.28 0.29 0.32 0.34 0.34 0.34 0.36 0.39 0.41 0.41"}, "peaks_in_eV_(and_Mb)": {"r²SCAN, whole hole": "533.5 (1.08), 536.5 (0.85)", "r²SCAN, half a hole": "533.5 (1.13), 537.1 (1.08)", "LAK, whole hole": "533.4 (1.09), 536.9 (0.79)"}, "edge_eV": {"r²SCAN, whole hole": 531.56, "r²SCAN, half a hole": 531.4, "LAK, whole hole": 531.52}, "mean_energy_eV": {"r²SCAN, whole hole": 538.05, "r²SCAN, half a hole": 538.15, "LAK, whole hole": 538.01}}], "mean_spectrum_of_those_atoms": {"cross-section_in_Mb_at_every_0.5_eV_from_528_eV": {"r²SCAN, whole hole": "0.00 0.00 0.00 0.00 0.01 0.04 0.11 0.26 0.50 0.77 0.94 0.97 0.84 0.66 0.60 0.61 0.62 0.63 0.65 0.69 0.74 0.74 0.68 0.63 0.60 0.57 0.50 0.43 0.39 0.37 0.36 0.35 0.34 0.32 0.30 0.30 0.31 0.33 0.34 0.34 0.35", "r²SCAN, half a hole": "0.00 0.00 0.00 0.01 0.03 0.07 0.16 0.30 0.51 0.75 0.96 1.04 0.91 0.75 0.73 0.73 0.72 0.70 0.74 0.83 0.89 0.89 0.84 0.80 0.78 0.72 0.64 0.56 0.51 0.48 0.45 0.42 0.40 0.37 0.35 0.35 0.36 0.37 0.37 0.38 0.39", "LAK, whole hole": "0.00 0.00 0.00 0.00 0.01 0.05 0.13 0.29 0.52 0.77 0.91 0.93 0.82 0.66 0.61 0.61 0.61 0.61 0.62 0.65 0.70 0.70 0.65 0.60 0.58 0.55 0.50 0.43 0.39 0.37 0.36 0.35 0.33 0.31 0.30 0.29 0.30 0.32 0.33 0.34 0.35"}, "peaks_in_eV_(and_Mb)": {"r²SCAN, whole hole": "533.3 (0.98), 538.2 (0.75)", "r²SCAN, half a hole": "533.4 (1.04), 538.2 (0.90)", "LAK, whole hole": "533.3 (0.94), 538.2 (0.71)"}, "edge_eV": {"r²SCAN, whole hole": 531.47, "r²SCAN, half a hole": 531.34, "LAK, whole hole": 531.41}, "mean_energy_eV": {"r²SCAN, whole hole": 538.28, "r²SCAN, half a hole": 538.43, "LAK, whole hole": 538.26}}, "run_times": ["r²SCAN ground state, with core levels and field gradients, in VASP (177 atoms): 693 s on 16 vCPUs (AMD EPYC).", "r²SCAN single point with a core hole, and its absorption at that density, in VASP, 8 runs (177 atoms): 1,044 to 3,724 s each on 16 vCPUs (AMD EPYC, Intel Xeon).", "r²SCAN single point with half a core hole, and its absorption at that density, in VASP, 8 runs (177 atoms): 1,712 to 2,570 s each on 16 vCPUs (AMD EPYC, Intel Xeon).", "LAK single point with a core hole, and its absorption at that density, in VASP, 8 runs (177 atoms): 1,617 to 3,339 s each on 16 vCPUs (AMD EPYC, Intel Xeon).", "LAK ground state, with core levels and field gradients, in VASP (177 atoms): 907 s on 16 vCPUs (Intel Xeon)."]}